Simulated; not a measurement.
{"molecule": "SiHClI", "what": "The cross section and rate for the ionisation of chloroiodosilyl radical by electrons, with its polarisability, in the gas", "formula": "HClISi", "about": "Each species is calculated as one molecule in vacuum, in its lowest form found. Molecules are chosen to fill series, and some have never been made.", "series": ["The ions of SiClIX, in the gas", "The ions of SiHIX, in the gas", "The ions of SiHClX, in the gas", "The ions of SiHₙClI, in the gas", "The ions of SiHClₙI, in the gas", "The ions of SiHClIₙ, in the gas"], "method": {"structure": "The lowest form found of the neutral, a doublet, from starts that the learned potential OrbMol-v2 proposed. It was relaxed in ωB97X-D3(BJ), in PySCF.", "cross_section": "The binary-encounter-Bethe (BEB) model of Kim and Rudd (Phys. Rev. A 50, 3954), a formula with no fitted constant, on the binding and kinetic energies of Hartree–Fock orbitals from PySCF 2.15.1. Those are in def2-TZVP. The level with the largest share (88%) of the orbital that ωB97X-D3(BJ)'s ion lacks is moved to ωB97M-V's vertical ionisation energy, as is any that lies above that, and the others keep Hartree–Fock's energies, which are often too deep. The rates depend strongly on those levels, so they're rougher than the peak. It's the total over all the ions that a collision gives, but leaves out excitation followed by autoionisation. Orbitals of like energies are listed together. Atoms beyond Ne have that basis uncontracted, and SBKJC core potentials, after Huo and Kim (Chem. Phys. Lett. 319, 576). Ionisation from those cores is left out.", "on_G₀W₀'s_levels": "The same sum, on ωB97X-D3(BJ)'s orbitals in that basis, with their binding energies from PySCF's G₀W₀ (density-fitted, by analytic continuation), and with no level moved. Each estimates a band of the photoelectron spectrum, without spin–orbit coupling, though beyond about 20 eV a real band often breaks up into satellites. Levels that DFT puts deeper than 40 eV only keep DFT's energies, and are marked so. A level's make-up is Löwdin's, in the free atoms' orbitals. Each spin has levels of its own, which only roughly stand for the ion's multiplets.", "dipole_and_polarisability": "ωB97M-V without its VV10 term, in PySCF, with all electrons in x2c-TZVPPall and diffuse functions. The polarisability is the electronic part alone, from the dipole in small static fields."}, "checks_against_measurements": ["On 13 measured peak cross sections of main-group molecules (etchants, CO2 and halides of Si, Ga, Ge and Sn), BEB on Hartree–Fock's levels is off by a mean of 1.54 Å² (20.6%), and it misses the limits that were set beforehand (20% in values, 50% in their differences, and 85% of those with the right sign). Its mean signed error is -9.8%, and its largest is 3.71 Å². Its differences between related molecules are 38% off, and 10 of the 11 that are clearly not zero have the right sign. On those 13, BEB on G₀W₀'s levels is off by 22.7%, and misses the limits too. On 7 more (alcohols, oxides of nitrogen and C2H2), which are too few to judge, the two are off by 12.5% and 20.6%, or 16.1% and 19.5% with a rough value for SiMe4.", "The rates, and the cross sections away from the peak, aren't checked.", "On 240 measured photoelectron bands up to 20 eV, of 50 small closed-shell molecules with no metal (matched in order), G₀W₀ is off by a mean of 0.24 eV (1.6%) and at most 1.0 eV, which passes the limit of 3% that was set beforehand. On 58 measured first bands of closed shells, many with heavy atoms, G₀W₀ is off by a mean of 0.15 eV (1.3%) and at most 0.5 eV, which passes the limit of 3% that was set beforehand. Radicals' aren't checked.", "On 16 measured polarisabilities (of hydrides, halides, three metallocenes and OsO4), ωB97M-V is off by a mean of 0.31 Å³ (3.6%), which passes the limit of 6% that was set beforehand, as do its trends. It had no case like this one, so this counts as unchecked."], "vertical_ionisation_energy_eV": {"ωB97M-V": 8.44, "PBE0-D3(BJ)": 8.55, "r²SCAN-D4": 8.54, "B2GP-PLYP-D3(BJ)": 8.46, "CCSD(T)": 8.45}, "Hartree–Fock_orbitals_[binding_eV,kinetic_eV,electrons]": [[9.4, 15.8, 1, "moved to the ionisation energy"], [10.6, 13.5, 3], [11.1, 14.3, 1], [12.1, 18.5, 1], [12.5, 19.6, 1], [13.3, 21.5, 1], [13.9, 19.1, 3], [14.7, 18.7, 1], [15.1, 18.8, 1], [18.2, 13.6, 1], [19.3, 12.5, 1], [25.0, 9.8, 2], [30.3, 13.8, 2]], "BEB_cross_section_Å²": {"10 eV": 0.23, "12 eV": 0.946, "15 eV": 2.73, "20 eV": 5.76, "30 eV": 9.35, "50 eV": 11.6, "70 eV": 11.6, "100 eV": 10.8, "200 eV": 7.93, "500 eV": 4.39, "1000 eV": 2.59}, "its_peak": {"eV": 59, "Å²": 11.7}, "BEB_rate_coefficient_for_Maxwellian_electrons_m³_per_s": {"kT = 2 eV": {"value": 5.1e-16, "with_the_methods'_highest_and_lowest_ionisation_energies": [5e-16, 5.1e-16]}, "kT = 3 eV": {"value": 3.7e-15, "with_the_methods'_highest_and_lowest_ionisation_energies": [3.6e-15, 3.7e-15]}, "kT = 5 eV": {"value": 2.1e-14, "with_the_methods'_highest_and_lowest_ionisation_energies": [2.1e-14, 2.1e-14]}, "kT = 10 eV": {"value": 9.7e-14, "with_the_methods'_highest_and_lowest_ionisation_energies": [9.7e-14, 9.7e-14]}}, "on_G₀W₀'s_levels": {"G₀W₀_levels_[binding_eV,kinetic_eV,electrons,make-up]": [[8.8, 16.2, 1, "40% Si 3p, 27% I 5p"], [10.3, 14.0, 3, "91% I 5p"], [10.7, 14.5, 1, "77% I 5p"], [11.6, 19.8, 1, "49% Cl 3p, 29% I 5p"], [11.9, 20.5, 1, "57% Cl 3p, 24% I 5p"], [12.6, 20.9, 1, "85% Cl 3p"], [13.1, 18.9, 2, "64% Cl 3p"], [13.3, 17.4, 1, "43% Cl 3p, 31% I 5p"], [13.9, 18.7, 1, "49% Cl 3p, 23% Si 3p"], [14.2, 18.8, 1, "49% Cl 3p, 23% Si 3p"], [17.1, 13.2, 1, "33% Si 3s, 23% Cl 3p"], [17.6, 12.6, 1, "39% Si 3s"], [21.8, 10.1, 2, "80% I 5s"], [25.7, 13.8, 2, "81% Cl 3s"]], "BEB_cross_section_Å²": {"10 eV": 0.157, "12 eV": 1.01, "15 eV": 3.1, "20 eV": 6.37, "30 eV": 10.3, "50 eV": 12.6, "70 eV": 12.5, "100 eV": 11.6, "200 eV": 8.46, "500 eV": 4.66, "1000 eV": 2.75}, "its_peak": {"eV": 58, "Å²": 12.7}, "BEB_rate_coefficient_for_Maxwellian_electrons_m³_per_s": {"kT = 2 eV": 5.3e-16, "kT = 3 eV": 4e-15, "kT = 5 eV": 2.3e-14, "kT = 10 eV": 1.1e-13}, "agreement": "Its first level, at 8.80 eV, is 4% above ωB97M-V's vertical ionisation energy without its spin–orbit shift. Its peak is 8% above that on Hartree–Fock's levels, and its rate at kT = 3 eV is 8% above theirs."}, "in_ωB97M-V": {"dipole_moment_D": 0.89, "mean_polarisability_Å³": 11.8}, "atoms_in_ωB97X-D3(BJ)_Å": "Si 0.000 0.000 0.000; H 1.042 -0.789 -0.706; Cl 0.673 1.931 0.115; I -0.307 -0.921 2.205", "run_times": ["ωB97X-D3(BJ) relaxations of a neutral species, with its vibrations, and its single points in four functionals and with spin–orbit coupling, and its ions at that structure, its Hartree–Fock orbitals and its dipole in small fields, in PySCF (4 atoms): 178 s on 4 vCPUs (AMD EPYC).", "ωB97X-D3(BJ) single points of a neutral and its cation, with the neutral's Hartree–Fock orbitals and G0W0 levels, in PySCF (4 atoms): 42 s on 4 vCPUs (Intel Xeon)."]}